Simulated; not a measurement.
{"formula": "BaGaTaO5", "space_group": "C2/c", "property": "Seebeck coefficient against doping and temperature", "of": {"carriers": "electrons"}, "method": {"name": "Boltzmann equation at a constant relaxation time, on HSE06's bands with spin–orbit coupling, as our own script fitted them to its levels and r²SCAN's", "program": "The DFT code and BoltzTraP2 26.3.1", "known_error": "In our only tests with gaps over 1 eV in r²SCAN, on three oxides and TiCoSb, whose gaps reach 2.2 eV, it fell short of all 14 measured coefficients, typically by a third."}, "notes": ["BoltzTraP2 interpolated the bands from 203 k-points that symmetry leaves distinct, and misses further points near the edges by about 1 meV.", "Each mass is that of one parabolic band with as many electrons and the same conductivity or Seebeck coefficient.", "The values without an axis are for grains of all orientations side by side. In so low a symmetry the axes are the conductivity's principal ones, which are found anew at each doping and temperature.", "While one sign of carrier conducts, the coefficient depends on how the relaxation time changes with energy, and not on its length. The second set of values has scattering in proportion to the density of states, which in doped crystals missed measurements by more, nearly always falling short, and sometimes had the wrong sign.", "Doping only moves the Fermi level in the static crystal's bands, which is crude at 10²¹ per cm³. Phonon drag and polarons are left out, and whether the crystal can be so doped or so heated isn't calculated.", "The remaining notes are on the crystal's structure and ground state.", "In a wide-gap oxide of Ti, V, Nb, Ta, Mo or W, the gap in r²SCAN is typically 0 to 15% below the measured edge of absorption, by our tests."], "values": {"net_doping_per_cm3": [1e+18, 1e+19, 1e+20, 1e+21], "seebeck_coefficient_microvolt_per_K": {"300 K": [-464, -270, -110, -56], "600 K": [-582, -386, -208, -96], "900 K": [-664, -467, -278, -130]}, "seebeck_coefficient_with_scattering_by_density_of_states_microvolt_per_K": {"300 K": [-402, -210, -55, -12], "600 K": [-496, -299, -117, -24], "900 K": [-562, -364, -175, -48]}, "seebeck_coefficient_by_axis_microvolt_per_K": {"best conducting": {"300 K": [-473, -280, -122, -68], "600 K": [-606, -410, -233, -116], "900 K": [-694, -497, -308, -151]}, "second": {"300 K": [-457, -263, -100, -33], "600 K": [-558, -362, -180, -53], "900 K": [-622, -425, -234, -75]}, "third": {"300 K": [-457, -262, -97, -22], "600 K": [-552, -355, -171, -42], "900 K": [-613, -415, -224, -67]}}, "conductivity_over_relaxation_time_1e18_per_ohm_m_s": {"300 K": [0.034, 0.34, 3.0, 20], "600 K": [0.028, 0.28, 2.6, 19], "900 K": [0.023, 0.23, 2.2, 17]}, "conductivity_over_relaxation_time_by_axis_1e18_per_ohm_m_s": {"best conducting": {"300 K": [0.047, 0.47, 4.5, 41], "600 K": [0.044, 0.44, 4.3, 40], "900 K": [0.041, 0.41, 4.1, 38]}, "second": {"300 K": [0.033, 0.32, 2.7, 12], "600 K": [0.024, 0.24, 2.1, 10], "900 K": [0.017, 0.17, 1.5, 8.7]}, "third": {"300 K": [0.022, 0.22, 1.8, 6.4], "600 K": [0.016, 0.16, 1.4, 5.7], "900 K": [0.011, 0.11, 0.96, 4.9]}}, "fermi_level_above_the_conduction_band_bottom_eV": {"300 K": [-0.07, -0.01, 0.08, 0.27], "600 K": [-0.21, -0.09, 0.04, 0.25], "900 K": [-0.39, -0.21, -0.02, 0.22]}, "conductivity_mass_in_electron_masses": {"300 K": [0.83, 0.84, 0.94, 1.4], "600 K": [1.0, 1.0, 1.1, 1.5], "900 K": [1.2, 1.2, 1.3, 1.6]}, "seebeck_mass_in_electron_masses": {"300 K": [0.8, 0.8, 0.88, 1.9], "600 K": [0.99, 1.0, 1.1, 1.7], "900 K": [1.2, 1.3, 1.3, 1.7]}, "highest_power_factor_over_relaxation_time_1e10_W_per_m_K2_s": {"300 K": 6.4, "600 K": 17, "900 K": 29}, "doping_at_that_power_factor_per_cm3": {"300 K": 8e+20, "600 K": 8e+20, "900 K": 9e+20}, "seebeck_coefficient_at_that_power_factor_microvolt_per_K": {"300 K": -61, "600 K": -105, "900 K": -135}, "with_a_coefficient_of_at_least_100_microvolt_per_K": {"highest_power_factor_over_relaxation_time_1e10_W_per_m_K2_s": {"300 K": 3.7}, "doping_at_that_power_factor_per_cm3": {"300 K": 8e+19}, "seebeck_coefficient_at_that_power_factor_microvolt_per_K": {"300 K": -121}}, "gap_of_these_bands_eV": 5.01}, "structure": {"cell": {"a": 7.081, "b": 9.457, "c": 7.555, "beta": 113.88}, "sites": [["Ba", "4e", 0, 0.3316, 0.25], ["Ga", "4e", 0, 0.6895, 0.25], ["Ta", "4a", 0, 0, 0], ["O", "4e", 0, 0.0544, 0.25], ["O", "8f", 0.0888, 0.1967, 0.599], ["O", "8f", 0.2074, 0.4324, 0.9063]], "relaxed_in": "r²SCAN", "starting_structure": "a calculated one from the Alexandria database"}, "ground_state": {"method": "r²SCAN", "program": "dft", "energy_above_hull_meV_per_atom": 19, "magnetic_order": "none"}, "notes_on_the_results": {"notes": ["The bands are r²SCAN's, corrected by a fit to HSE06's own levels at 40 k-points. Near the edges the fit misses a point that is left out of it by about 3 meV, on average.", "The bands have a gap of 5.01 eV, against a gap of 3.93 eV in r²SCAN with spin–orbit coupling.", "Within 0.3 eV of their bottom, the conduction bands have minima at Γ (one valley).", "The highest power factor is sought among the dopings of 10¹⁷ to 10²¹ per cm³ that give the coefficient the carriers' own sign, and leave the Fermi level within 0.5 eV of the gap. At 300 K its coefficient is under 100 μV/K in size, so the carriers' own conduction of heat would leave a poor thermoelectric."]}, "run_times": {"this_property": ["r²SCAN+SOC single point with band energies, 6 runs (16 atoms, 45 k-points): from 14 s (bands at 13 k-points) to 53 s (bands at 79 k-points) on 16 vCPUs (AMD EPYC), summing to 2.7 min.", "Gaussian-process model of a hybrid's correction to the bands, 3 runs: 2 to 3 s each on 4 vCPUs (AMD EPYC), summing to 7 s.", "HSE06+SOC single point with band energies, 3 runs (16 atoms, 3×3×3 k-mesh, light settings): from 87 s (bands at 9 k-points) to 1.9 min (bands at 12 k-points) on 16 vCPUs (AMD EPYC), summing to 4.9 min.", "BoltzTraP2, band interpolation and Boltzmann transport (16 atoms, 15 bands, 203 irreducible k-points): 6 s on 4 vCPUs (AMD EPYC).", "BoltzTraP2, band interpolation and search for valleys (16 atoms, 15 bands, 203 irreducible k-points): 3 s on 4 vCPUs (AMD EPYC).", "Together these used 2.0 vCPU-hours."]}}